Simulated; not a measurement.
{"formula": "Lu2Sn2O7", "space_group": "Fd-3m", "property": "point defect", "of": {"defect": "Al on Sn's site"}, "method": {"name": "HSE06 supercell at one k-point, with the atoms held where r²SCAN left them after a search in PBEsol, and corrected for its size", "program": "VASP 6.6.1, with our DFT code for the band gap and the permittivities, and pydefect 0.10.1 for the correction", "known_error": "Only two deep acceptors' levels were checked, which were 0.06 and 0.13 eV deeper than measured; it binds localised holes less deeply than our study in r²SCAN, by up to 2 eV in the widest gaps."}, "notes": ["This Al has no valence electron left to give once the defect's charge is −1, so at +1 the further holes are on the host's atoms. Only the nearest neighbours are listed, so longer bonds may be left out.", "The remaining notes are on the crystal's structure and ground state.", "The gap in r²SCAN is typically 20 to 30% too narrow, by our tests."], "caution": "Some of these results are doubtful; see the notes after them.", "structure": {"origin_choice": 2, "cell": {"a": 10.3}, "sites": [["Lu", "16c", 0, 0, 0], ["Sn", "16d", 0.5, 0.5, 0.5], ["O", "8a", 0.125, 0.125, 0.125], ["O", "48f", 0.4098, 0.125, 0.125]], "relaxed_in": "r²SCAN", "starting_structure": "a calculated one from the Materials Project"}, "values": {"host_band_gap_eV": 4.42, "stable_charges": null, "transition_levels": [{"charges": "+2/+1", "above_valence_band_eV": null, "below_conduction_band_eV": null}, {"charges": "+1/-1", "above_valence_band_eV": null, "below_conduction_band_eV": null}]}, "ground_state": {"method": "r²SCAN", "program": "our DFT code", "energy_above_hull_meV_per_atom": 0, "magnetic_order": "none"}, "notes_on_the_results": {"notes": ["Charges from +3 to −1 were calculated, in a supercell of 88 atoms whose images lie 10.3 Å apart. There, at one mean-value k-point, away from Γ, VASP relaxed 17 defect structures with PBEsol, and then, with r²SCAN, the best at each charge that the defect held. A relaxation stops, often at its first step in the second functional, once it is predicted to gain under 4 meV more in the first or 8 meV in the second, and that gain is counted. One that runs out of steps may have up to 50 meV left. The size correction (after Kumagai and Oba) uses a static permittivity of 21.", "VASP then ran HSE06 on five of the defect's structures and on the perfect cell, with the atoms held. Those are the states that were stable in r²SCAN or might become so, and the hybrid hasn't tested any other charge. The valence-band top is the perfect cell's highest level, moved by r²SCAN's step from its k-point to the true top, and the gap of 4.4 eV is HSE06's by our DFT code. These values leave out spin–orbit coupling, which narrows the ground state's gap by 0.02 eV.", "As the Fermi level rises through the gap, the defect's charge seems to go from +2 to +1, then −1. (+2/+1) isn't settled, and came out 0.40 eV above the valence-band top and 4.02 eV below the conduction-band bottom. (+1/−1) isn't settled: at a charge of 0, the study in r²SCAN, with self-interaction taken out, traps its hole, and the hybrid binds it less than that study does, and by under 0.6 eV if at all, on a structure from that study. Whatever that state's energy, the charges +1 and −1 cross 0.87 eV above the valence-band top and 3.55 eV below the conduction-band bottom, so the acceptor level is at least that deep. The charge of +1 may not be stable at all, since the state at a charge of 0 may lie lower.", "Counting from the valence-band top, the study from r²SCAN's energies, in the same gap, has (+2/0) unsettled at 0.60 eV; (0/−1) at 0.96 eV. That study's energy at a charge of 0 isn't plain r²SCAN's, whose self-interaction tends to spread a carrier. The trapped hole's energy is taken from its orbital, as calculated in the same structure without that carrier.", "At a charge of −1, it has 6 O at 1.93 Å, where Sn had 6 O at 2.04 Å. At a charge of +1, it has 6 O at 1.82 to 1.98 Å, where Sn had 6 O at 2.04 Å, and lies 0.3 Å off the site, and one O atom has moved 1.2 Å off its site, and two O have formed a bond of 1.53 Å. At a charge of +2, with one unpaired electron and 77% of the atoms' spin on two O, it has 6 O at 1.78 to 2.03 Å, where Sn had 6 O at 2.04 Å, and lies 0.4 Å off the site, and one O atom has moved 1.2 Å off its site, and two O have formed a bond of 1.46 Å.", "At a charge of +2, HSE06 leaves a force of 1.9 eV/Å, net of any in the perfect cell, on an atom, so that state might gain up to some tenths of an eV by relaxing. With self-interaction taken out, the study in r²SCAN traps a hole 0.96 eV from the valence-band top, at a charge of 0. Methods can differ by half an eV or more on such a carrier, even on one structure.", "These further numbers aren't settled. A state at a charge of 0 isn't counted, since a carrier is bound less than in r²SCAN with its self-interaction taken out. If it is counted, then by HSE06's own states, at +2, +1, 0 and −1, the metastable (0/−1) lies 0.56 eV above the valence-band top.", "HSE06 often makes so wide a gap too narrow, by a few tenths of an eV or, in the widest, by over 2 eV, so levels may lie further from one edge or both than is given, and one just inside the true gap may be missed."]}, "run_times": {"this_property": ["Our DFT code, r²SCAN single point (22 atoms, 4×4×4 k-mesh): 11 s on 4 vCPUs (AMD EPYC).", "Our DFT code, HSE06 single point (22 atoms, 3×3×3 k-mesh): 21 s on 16 vCPUs (AMD EPYC).", "Our DFT code, r²SCAN single point with band energies (22 atoms, 4×4×4 k-mesh, bands at 4 k-points): 11 s on 4 vCPUs (AMD EPYC).", "Our DFT code, r²SCAN DFPT Γ-point phonons, permittivity and Born charges with their ground state (22 atoms, 4×4×4 k-mesh, further k-points of its own for the field's response): 65 s on 16 vCPUs (AMD EPYC).", "pydefect, finite-size charge corrections, 27 runs: 2 to 4 s each on 4 vCPUs, summing to 72 s.", "Its runs, timed or not, include those on the perfect crystal, and the semilocal search for the defect's structures."]}}